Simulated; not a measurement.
{"material": "amorphous SiO₂/largely crystalline HfO₂ with an oxide layer of 50% Li and 50% Mg", "family": "dipole layers between amorphous silica and largely crystalline hafnia", "design": {"dopant": "Li", "codopant": "Mg", "share": 50}, "added_cations_1e14_per_cm2": {"Li": 3.63, "Mg": 3.63}, "method": "Learned potentials made this structure. NEP89 quenched the two films, and PET-MAD relaxed them, and then, with every mass set to 25 u, melted the middle of the stack at 5000 K, held it at 3200 K for 4.5 ps, cooled it to 1400 K in 9 ps and then to 100 K, and relaxed it. r²SCAN at 500 eV (PAW, Γ point, dipole correction) then relaxed it for up to 12 steps, towards 0.12 eV/Å. Atoms tagged 0 stayed where the potentials put them, and those tagged 2 moved as one body. The undoped stacks' and crystalline oxides' values were calculated beforehand in the DFT code, with the same PAW files. A threshold shift is the vacuum step of a blank, which is the same stack with a layer of HfO₂, less this stack's.", "check_against_measurements": "This method missed its check: for six elements, differences between mean shifts were 0.32 V off, where 0.25 was allowed and predicting no change gives 0.44. That supports a large change's direction, and not its size. The other quantities are unchecked. No measured shift was compared for Li.", "limits": "There is no silicon channel, gate metal or fixed charge, and the layer was put at the interface by hand. The potentials have no explicit long-range electrostatics. PET-MAD's energies favour large dipoles more than r²SCAN's do, so it probably exaggerates differences between layers. The slab's free faces can set its gap. The melt's height is fixed by an assumed volume for each oxide, which the added thickness mostly repeats.", "note": "This is one small glass. Its step scatters from glass to glass by 0.6 to 1.2 V, depending on the layer, so only the mean of many is a prediction. A state's shares are as the DFT code divides it among the atoms, and another division would give other shares.", "zero_of_the_shifts": "The blank only adds HfO₂ to HfO₂, which should shift nothing, yet its vacuum step lies 0.26 ± 0.05 V from that of the stack with no layer, for an unknown cause. So the zero of these shifts is unsure by about that much, and those from the blank were mostly more negative than the measured ones.", "threshold_shift_of_all_cells_V": {"mean": -0.678, "standard_error": 0.085, "cells": 128, "mean_from_the_stack_with_no_layer": -0.414}, "r2SCAN": {"vacuum_step_hafnia_less_silica_eV": -0.361, "slab_gap_eV": 4.081, "highest_filled_state_shares": {"O": 0.94, "Si": 0.04, "Hf": 0.01, "Mg": 0.0, "Li": 0.01}, "lowest_empty_state_shares": {"O": 0.4, "Si": 0.0, "Hf": 0.6, "Mg": 0.0, "Li": 0.0}, "threshold_shift_V": -0.093, "largest_force_left_eV_per_angstrom": 0.093, "dopants": {"Li": {"effective_coordination_number": 2.86, "oxygen_bond_angstrom": 1.962, "share_of_its_oxygens_on_Si": 0.9, "share_of_its_oxygens_on_Hf": 0.1}, "Mg": {"effective_coordination_number": 4.2, "oxygen_bond_angstrom": 2.019, "share_of_its_oxygens_on_Si": 0.8, "share_of_its_oxygens_on_Hf": 0.4}}, "Si_O_Si_bridges": 39, "oxygens_on_one_Si": 18, "O_O_bonds": 0}, "structure_from_the_learned_potentials": {"cell_angstrom": [10.5, 10.5, 28.0], "elements": "O O Si Si Si O O O Si O O Si O O Si O Si O Si Si O O O O O Si O Si O O O O Si O Si Si O O Si O O O O Si O O O O O O Si O O Si O O O O O O Si O Si O Si Si O O O Si Si O O O O O O O Hf O O Hf O Hf O Hf Hf O Hf O Hf Hf O O Hf O O O Hf O O O O O O Hf O O Hf O O Hf O O Hf O Hf O Hf O Hf Hf Hf O Hf O Hf O O O Hf O O O O O O O O O Hf O O Hf O Mg Li Mg O Li O Li O O O Mg Li Mg", "tags": "11100011100110011011101000011110000000100010011110101111001111101011100022111121112122111221121122212221122111211111211112212211121212112211111211111111111111", "positions_angstrom": [[4.182, 9.648, 10.693], [9.599, 0.956, 10.646], [1.201, 6.685, 11.254], [5.177, 0.056, 6.991], [10.236, 8.836, 7.376], [8.065, 0.122, 8.69], [4.974, 1.496, 12.716], [1.712, 0.044, 10.553], [4.456, 2.53, 11.602], [1.141, 4.42, 7.77], [4.697, 5.555, 5.81], [10.036, 2.53, 10.823], [3.613, 3.624, 12.42], [2.021, 5.082, 5.405], [1.091, 3.98, 6.204], [2.048, 8.056, 11.099], [2.354, 9.089, 14.218], [6.965, 6.523, 6.953], [9.12, 10.076, 9.844], [4.904, 4.695, 9.648], [1.086, 6.133, 9.661], [5.476, 10.496, 8.554], [8.004, 6.617, 9.406], [4.266, 1.364, 6.591], [8.49, 2.088, 6.961], [3.159, 6.142, 5.936], [2.283, 10.496, 5.62], [5.664, 10.03, 10.098], [2.031, 5.6, 12.098], [1.042, 2.59, 10.015], [5.472, 6.049, 10.33], [9.384, 10.019, 6.581], [2.674, 8.983, 6.134], [4.204, 9.258, 6.711], [2.622, 1.268, 6.604], [8.585, 3.684, 6.617], [8.774, 4.814, 7.798], [2.877, 6.382, 7.523], [2.117, 1.368, 9.742], [6.706, 0.15, 6.384], [2.934, 7.616, 5.252], [1.292, 8.655, 6.965], [1.164, 9.884, 15.009], [8.154, 0.487, 7.112], [1.854, 2.555, 6.025], [6.294, 8.514, 9.997], [3.27, 4.706, 9.476], [1.758, 7.64, 13.883], [5.447, 3.429, 10.564], [9.471, 7.399, 7.184], [6.57, 3.933, 15.001], [7.084, 4.106, 6.026], [7.324, 6.816, 11.916], [10.07, 9.464, 15.105], [6.513, 0.607, 10.875], [5.099, 6.636, 13.495], [10.009, 3.853, 5.771], [5.543, 4.683, 8.174], [2.792, 9.87, 12.877], [10.169, 6.689, 11.7], [6.746, 7.061, 10.378], [6.983, 4.642, 13.54], [2.713, 9.499, 11.295], [2.164, 1.002, 8.164], [6.639, 6.229, 13.306], [2.068, 5.464, 8.586], [8.86, 3.472, 10.338], [3.471, 1.898, 10.443], [7.658, 4.374, 16.175], [8.352, 6.4, 7.816], [6.032, 5.204, 6.7], [10.206, 9.215, 8.957], [9.314, 3.394, 21.104], [1.808, 10.255, 20.485], [4.395, 1.342, 19.09], [10.049, 3.16, 17.197], [6.786, 2.348, 14.795], [2.037, 7.262, 16.847], [3.251, 8.655, 20.933], [10.43, 5.931, 17.044], [7.433, 9.301, 19.023], [8.688, 6.246, 16.014], [9.893, 8.738, 22.748], [5.758, 3.826, 19.755], [1.839, 1.66, 22.41], [3.02, 1.618, 20.747], [5.524, 0.883, 14.514], [5.043, 5.821, 19.784], [8.243, 2.834, 17.75], [4.068, 3.437, 20.899], [8.625, 1.476, 20.899], [0.491, 0.076, 18.799], [0.134, 8.7, 18.511], [6.749, 4.811, 21.644], [5.86, 0.05, 19.817], [4.82, 3.654, 17.963], [9.705, 7.088, 20.862], [7.151, 7.802, 22.675], [5.876, 6.675, 21.723], [9.401, 10.252, 16.394], [9.819, 10.23, 20.608], [1.444, 3.61, 20.61], [1.92, 8.706, 22.563], [6.755, 2.018, 20.116], [9.952, 7.882, 15.491], [0.565, 6.981, 22.323], [1.662, 6.87, 20.625], [3.711, 8.938, 15.143], [6.046, 7.516, 18.655], [2.948, 8.163, 19.061], [1.831, 5.086, 22.633], [3.36, 1.806, 17.465], [7.452, 7.545, 17.128], [7.402, 7.03, 14.492], [7.531, 9.816, 17.009], [1.767, 1.864, 18.991], [8.658, 5.298, 20.864], [4.773, 6.928, 17.014], [0.919, 3.761, 18.515], [2.352, 3.456, 17.001], [0.921, 6.893, 18.638], [2.962, 5.231, 20.924], [0.451, 3.443, 22.304], [5.229, 9.364, 17.952], [8.321, 8.598, 21.27], [9.835, 1.478, 22.592], [3.345, 8.788, 17.215], [10.26, 5.219, 19.384], [7.102, 1.188, 17.414], [7.318, 10.392, 21.267], [3.764, 5.057, 16.858], [9.855, 5.269, 22.644], [7.647, 4.28, 19.039], [5.335, 8.446, 20.486], [9.396, 1.519, 19.004], [2.44, 5.277, 18.746], [3.881, 6.822, 21.985], [4.246, 0.079, 21.171], [7.375, 6.937, 20.198], [9.862, 5.457, 14.546], [1.031, 6.353, 15.228], [5.106, 4.443, 15.383], [4.141, 1.287, 15.749], [0.627, 10.328, 22.197], [0.079, 3.001, 12.275], [1.822, 3.727, 11.701], [9.562, 4.258, 13.209], [9.055, 8.032, 12.511], [2.268, 10.462, 17.506], [9.318, 5.369, 10.343], [6.415, 9.708, 15.276], [7.215, 2.279, 10.266], [8.65, 9.186, 11.05], [2.687, 5.27, 15.13], [9.316, 9.628, 13.7], [3.582, 5.355, 13.385], [8.697, 0.162, 12.279], [5.535, 7.847, 15.175]]}, "structure_after_r2SCAN": {"cell_angstrom": [10.5, 10.5, 28.0], "elements": "O O Si Si Si O O O Si O O Si O O Si O Si O Si Si O O O O O Si O Si O O O O Si O Si Si O O Si O O O O Si O O O O O O Si O O Si O O O O O O Si O Si O Si Si O O O Si Si O O O O O O O Hf O O Hf O Hf O Hf Hf O Hf O Hf Hf O O Hf O O O Hf O O O O O O Hf O O Hf O O Hf O O Hf O Hf O Hf O Hf Hf Hf O Hf O Hf O O O Hf O O O O O O O O O Hf O O Hf O Mg Li Mg O Li O Li O O O Mg Li Mg", "tags": "11100011100110011011101000011110000000100010011110101111001111101011100022111121112122111221121122212221122111211111211112212211121212112211111211111111111111", "positions_angstrom": [[4.081, 9.675, 10.708], [9.491, 0.845, 10.741], [1.108, 6.677, 11.216], [5.177, 0.056, 6.991], [10.236, 8.836, 7.376], [8.065, 0.122, 8.69], [4.846, 1.476, 12.653], [1.59, -0.017, 10.428], [4.292, 2.546, 11.594], [1.141, 4.42, 7.77], [4.697, 5.555, 5.81], [9.87, 2.433, 10.867], [3.457, 3.614, 12.44], [2.021, 5.082, 5.405], [1.091, 3.98, 6.204], [2.013, 8.019, 11.087], [1.879, 9.26, 14.091], [6.965, 6.523, 6.953], [9.081, 10.021, 9.84], [4.879, 4.668, 9.639], [1.078, 6.147, 9.625], [5.476, 10.496, 8.554], [7.96, 6.596, 9.403], [4.266, 1.364, 6.591], [8.49, 2.088, 6.961], [3.159, 6.142, 5.936], [2.283, 10.496, 5.62], [5.569, 9.962, 10.084], [1.866, 5.584, 12.117], [0.861, 2.528, 10.027], [5.489, 5.968, 10.365], [9.384, 10.019, 6.581], [2.674, 8.983, 6.134], [4.204, 9.258, 6.711], [2.622, 1.268, 6.604], [8.585, 3.684, 6.617], [8.774, 4.814, 7.798], [2.877, 6.382, 7.523], [1.981, 1.362, 9.725], [6.706, 0.15, 6.384], [2.934, 7.616, 5.252], [1.292, 8.655, 6.965], [0.689, 10.091, 14.849], [8.154, 0.487, 7.112], [1.854, 2.555, 6.025], [6.102, 8.429, 9.879], [3.254, 4.698, 9.464], [1.177, 7.862, 13.713], [5.331, 3.363, 10.551], [9.471, 7.399, 7.184], [6.096, 4.14, 14.933], [7.084, 4.106, 6.026], [7.177, 6.927, 11.946], [9.6, 9.627, 14.976], [6.472, 0.455, 10.918], [4.748, 6.813, 13.305], [10.009, 3.853, 5.771], [5.543, 4.683, 8.174], [2.48, 10.0, 12.789], [10.054, 6.686, 11.568], [6.7, 7.061, 10.36], [6.54, 4.777, 13.463], [2.586, 9.499, 11.242], [2.164, 1.002, 8.164], [6.296, 6.384, 13.24], [2.068, 5.464, 8.586], [8.683, 3.339, 10.333], [3.302, 1.906, 10.463], [7.144, 4.607, 16.118], [8.352, 6.4, 7.816], [6.032, 5.204, 6.7], [10.206, 9.215, 8.957], [8.794, 3.596, 20.982], [1.288, 10.456, 20.363], [3.863, 1.54, 18.958], [9.478, 3.346, 17.075], [6.339, 2.549, 14.835], [1.569, 7.452, 16.725], [2.731, 8.857, 20.811], [10.041, 6.032, 16.926], [6.929, 9.473, 18.945], [8.245, 6.418, 15.978], [9.372, 8.94, 22.626], [5.248, 4.026, 19.65], [1.319, 1.861, 22.288], [2.5, 1.82, 20.625], [5.136, 1.035, 14.547], [4.53, 6.019, 19.664], [7.68, 2.986, 17.628], [3.548, 3.638, 20.777], [8.105, 1.677, 20.777], [-0.019, 0.278, 18.691], [-0.36, 8.902, 18.376], [6.229, 5.012, 21.522], [5.344, 0.243, 19.689], [4.334, 3.865, 17.834], [9.185, 7.29, 20.74], [6.631, 8.003, 22.553], [5.356, 6.876, 21.601], [8.908, 10.447, 16.232], [9.299, 10.431, 20.486], [0.923, 3.812, 20.488], [1.4, 8.908, 22.441], [6.239, 2.214, 19.966], [9.51, 8.06, 15.456], [0.045, 7.183, 22.201], [1.142, 7.072, 20.503], [3.201, 9.036, 15.046], [5.541, 7.695, 18.554], [2.439, 8.353, 18.94], [1.311, 5.287, 22.511], [2.815, 1.994, 17.339], [7.033, 7.698, 17.109], [6.914, 7.134, 14.532], [7.086, 9.928, 16.932], [1.228, 2.072, 18.859], [8.138, 5.5, 20.742], [4.302, 7.109, 16.903], [0.367, 3.975, 18.367], [1.832, 3.657, 16.879], [0.438, 7.097, 18.515], [2.442, 5.433, 20.802], [-0.069, 3.645, 22.182], [4.734, 9.538, 17.847], [7.801, 8.799, 21.148], [9.314, 1.68, 22.47], [2.856, 8.991, 17.104], [9.747, 5.435, 19.267], [6.569, 1.289, 17.316], [6.798, 10.593, 21.146], [3.246, 5.272, 16.797], [9.335, 5.47, 22.522], [7.137, 4.457, 18.916], [4.815, 8.648, 20.364], [8.864, 1.709, 18.881], [1.947, 5.48, 18.626], [3.36, 7.023, 21.863], [3.726, 0.28, 21.049], [6.856, 7.13, 20.094], [9.392, 5.65, 14.426], [0.578, 6.534, 15.094], [4.605, 4.657, 15.224], [3.639, 1.434, 15.648], [0.106, 10.53, 22.076], [-0.104, 2.985, 12.301], [1.635, 3.704, 11.773], [9.373, 4.102, 13.418], [8.987, 8.02, 12.44], [1.752, 10.646, 17.393], [9.161, 5.263, 10.399], [5.952, 9.819, 15.214], [7.075, 2.187, 10.267], [8.483, 9.035, 10.903], [2.24, 5.472, 15.035], [8.851, 9.684, 13.562], [3.398, 5.336, 13.446], [7.918, -0.022, 12.079], [5.029, 7.974, 15.032]]}, "run_times": ["melt and quench of 2 cells with the learned potential PET-MAD, 64 runs (158 atoms): 2,810 to 4,881 s each on 4 vCPUs (AMD EPYC, Intel Xeon).", "r²SCAN relaxation, 128 runs (158 atoms): 86 to 916 s each on 16 vCPUs (AMD EPYC, Intel Xeon).", "HSE06 single point, 4 runs (158 atoms): 367 to 1,049 s each on 16 vCPUs (AMD EPYC, Intel Xeon)."]}